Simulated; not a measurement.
{"formula": "Cu2ZnSnS4", "space_group": "P-42c", "property": "Seebeck coefficient against doping and temperature", "of": {"carriers": "holes"}, "method": {"name": "Boltzmann equation at a constant relaxation time, on HSE06's bands with spin–orbit coupling, as our own script fitted them to its levels and r²SCAN's", "program": "The DFT code and BoltzTraP2 26.3.1", "known_error": "In our tests on 16 doped crystals with gaps under 1 eV in r²SCAN, it missed 66 measured coefficients by 20 μV/K in the median, and nine in ten by under 70. Our checks add no k-points between the lines that a note describes, so a value can occasionally be off by several times what they show, above all where many bands cross near an edge, as in a supercell."}, "notes": ["Each mass is that of one parabolic band with as many holes and the same conductivity or Seebeck coefficient.", "The values without an axis are for grains of all orientations side by side.", "While one sign of carrier conducts, the coefficient depends on how the relaxation time changes with energy, and not on its length. The second set of values has scattering in proportion to the density of states, which in doped crystals missed measurements by more, nearly always falling short, and sometimes had the wrong sign.", "The highest power factor is sought among the dopings of 10¹⁷ to 10²¹ per cm³ that give the coefficient the carriers' own sign, and leave the Fermi level within 0.5 eV of the gap.", "Doping only moves the Fermi level in the static crystal's bands, which is crude at 10²¹ per cm³. Phonon drag and polarons are left out, and whether the crystal can be so doped or so heated isn't calculated.", "The remaining notes are on the crystal's structure and ground state.", "r²SCAN puts Cu's and Ag's filled d levels too high, so such a compound's gap is typically 0.6 to 1.1 eV too narrow, and can close."], "values": {"net_doping_per_cm3": [1e+18, 1e+19, 1e+20, 1e+21], "seebeck_coefficient_microvolt_per_K": {"300 K": [571, 377, 201, 61], "600 K": [678, 480, 286, 114], "900 K": [729, 533, 336, 153]}, "seebeck_coefficient_with_scattering_by_density_of_states_microvolt_per_K": {"300 K": [444, 256, 122, 34], "600 K": [590, 394, 212, 68], "900 K": [609, 460, 267, 98]}, "seebeck_coefficient_by_axis_microvolt_per_K": {"a": {"300 K": [576, 381, 202, 64], "600 K": [680, 482, 288, 115], "900 K": [730, 534, 337, 152]}, "c": {"300 K": [562, 369, 197, 56], "600 K": [672, 474, 281, 111], "900 K": [727, 530, 334, 154]}}, "conductivity_over_relaxation_time_1e18_per_ohm_m_s": {"300 K": [0.036, 0.36, 3.5, 32], "600 K": [0.034, 0.34, 3.4, 31], "900 K": [0.031, 0.31, 3.1, 28]}, "conductivity_over_relaxation_time_by_axis_1e18_per_ohm_m_s": {"a": {"300 K": [0.035, 0.35, 3.5, 33], "600 K": [0.034, 0.34, 3.4, 31], "900 K": [0.031, 0.31, 3.1, 29]}, "c": {"300 K": [0.037, 0.37, 3.6, 31], "600 K": [0.033, 0.33, 3.3, 29], "900 K": [0.03, 0.3, 3.0, 27]}}, "undoped_seebeck_coefficient_microvolt_per_K": {"600 K": -606, "900 K": -383}, "undoped_seebeck_coefficient_with_scattering_by_density_of_states_microvolt_per_K": {"600 K": -1067, "900 K": -703}, "undoped_seebeck_coefficient_by_axis_microvolt_per_K": {"a": {"600 K": -614, "900 K": -390}, "c": {"600 K": -590, "900 K": -368}}, "undoped_conductivity_over_relaxation_time_1e18_per_ohm_m_s": {"600 K": 1.9e-05, "900 K": 0.0023}, "undoped_conductivity_over_relaxation_time_by_axis_1e18_per_ohm_m_s": {"a": {"600 K": 1.9e-05, "900 K": 0.0023}, "c": {"600 K": 1.8e-05, "900 K": 0.0022}}, "undoped_carriers_of_each_sign_per_cm3": {"600 K": 120000000000000.0, "900 K": 1.6e+16}, "fermi_level_below_the_valence_band_top_eV": {"300 K": [-0.09, -0.03, 0.05, 0.19], "600 K": [-0.25, -0.13, -0.01, 0.17], "900 K": [-0.45, -0.27, -0.08, 0.14]}, "conductivity_mass_in_electron_masses": {"300 K": [0.79, 0.79, 0.8, 0.87], "600 K": [0.83, 0.83, 0.84, 0.92], "900 K": [0.91, 0.91, 0.92, 1.0]}, "seebeck_mass_in_electron_masses": {"300 K": [1.8, 1.9, 2.1, 2.1], "600 K": [2.1, 2.1, 2.1, 2.1], "900 K": [2.1, 2.1, 2.1, 2.1]}, "highest_power_factor_over_relaxation_time_1e10_W_per_m_K2_s": {"300 K": 17, "600 K": 42, "900 K": 65}, "doping_at_that_power_factor_per_cm3": {"300 K": 3e+20, "600 K": 6e+20, "900 K": 9e+20}, "seebeck_coefficient_at_that_power_factor_microvolt_per_K": {"300 K": 131, "600 K": 149, "900 K": 158}, "gap_of_these_bands_eV": 1.28}, "structure": {"cell": {"a": 5.414, "c": 10.822}, "sites": [["Cu", "2b", 0.5, 0, 0.25], ["Cu", "2e", 0, 0, 0], ["Zn", "2f", 0.5, 0.5, 0], ["Sn", "2d", 0, 0.5, 0.25], ["S", "8n", 0.235, 0.2571, 0.6209]], "relaxed_in": "r²SCAN", "starting_structure": "a calculated one from the Open Quantum Materials Database"}, "ground_state": {"method": "r²SCAN", "program": "dft", "energy_above_hull_meV_per_atom": 3, "magnetic_order": "none"}, "notes_on_the_results": {"notes": ["The bands are r²SCAN's, corrected by a fit to HSE06's own levels at 36 k-points. Near the edges the fit misses a point that is left out of it by about 2 meV, on average.", "The bands have a gap of 1.28 eV, against a gap of 0.44 eV in r²SCAN with spin–orbit coupling.", "Within 0.3 eV of their top, the valence bands have maxima at Γ (one valley), at Γ (one valley, shared by 2 bands, 0.05 eV lower), at a point near k = (0.22, 0.04, 0.5) (4 valleys, in one spin–orbit branch, 0.23 eV lower) and at a point near k = (0.22, 0.04, 0.5) (4 valleys, in one spin–orbit branch, 0.25 eV lower). Here k is in the reciprocal axes of the conventional cell. Valleys with a barrier of under 15 meV between them count as one. Where the coupling parts the spins, a valley that is named for a point may lie beside it. Where two bands cross, the interpolation can make the crossing look like a valley.", "The sums count the calculated bands' states within 1.2 eV of the band edges, with BoltzTraP2's limit on the Fermi function's argument (fd._FD_XMAX) set to 60. For the second set, our script finds the mean squared velocity at each energy in bins of 0.005 meV, on up to eight randomly shifted k-meshes.", "BoltzTraP2 interpolated the bands from 566 k-points that symmetry leaves distinct, and misses further points near the edges by about 1 meV. The crystal's lattice planes lie up to 10.8 Å apart, so each k-point near a band edge was put on a line of 16 across the zone, at right angles to those planes. As a check, the sums were repeated with lines of half as many, and with a Fourier series that is smoother from one line to the next, each time with other random shifts. That changes the given tables of Seebeck coefficients and conductivities by 2% or less, with a coefficient's size taken as at least 86 μV/K and at most 500.", "At 900 K and light doping, the undoped crystal's own electrons and holes shrink the second set's values. Those values then hang on the gap.", "The undoped values hang on the gap, and the coefficient above all on the assumption that electrons and holes have the same relaxation time. At 600 and 900 K they hold only for a perfect crystal, since a real one's defects can outnumber so few carriers. At 300 K so few carriers cross the gap that they aren't given."]}, "run_times": {"this_property": ["r²SCAN+SOC single point with band energies, 6 runs (16 atoms, 64 k-points): from 22 s (bands at 6 k-points) to 72 s (bands at 77 k-points) on 16 vCPUs (AMD EPYC), summing to 4.4 min.", "Gaussian-process model of a hybrid's correction to the bands, 3 runs: 2 to 3 s each on 4 vCPUs (AMD EPYC), summing to 7 s.", "HSE06+SOC single point with band energies, 4 runs (16 atoms, 18 k-points, light settings): from 98 s to 3.3 min (both of those: bands at 9 k-points) on 32 vCPUs (AMD EPYC), summing to 8.6 min.", "r²SCAN+SOC single point with band energies, 5 runs (16 atoms, 64 k-points): from 78 s to 1.8 min (both of those: bands at 79 k-points) on 16 vCPUs (Intel Xeon), summing to 7.7 min.", "BoltzTraP2, band interpolation and Boltzmann transport, 3 runs (16 atoms, 20 bands): from 37 s to 57 s (both of those: 566 irreducible k-points) on 4 vCPUs, summing to 2.4 min.", "BoltzTraP2, band interpolation and search for valleys (16 atoms, 20 bands, 178 irreducible k-points): 10 s on 4 vCPUs (Intel Xeon).", "Together these used 7.9 vCPU-hours."]}}